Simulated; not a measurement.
{"formula": "MnPt2Cu", "space_group": "P4/mmm", "property": "Bader charges", "method": {"name": "r²SCAN, with Bader's analysis of the density", "program": "our DFT code", "known_error": "In our tests on over 100 crystals, our DFT code's and VASP's mean charges of an element differed by 0.01 e in the median, and by about 0.3 e at most, in perchlorates, where our DFT code's match a calculation with all the electrons."}, "notes": ["A Bader charge is not an oxidation state: in a salt it's usually smaller, and in an alloy it also counts how the atoms share the space.", "Our own script averages the atoms' charges, and gives any maximum of the density on a bond between two like atoms of a non-metal or metalloid to those atoms.", "Electrons between the atoms, as in an electride, count as an atom's unless the density has a maximum there.", "The values leave out spin–orbit coupling.", "The remaining notes are on the crystal's structure and ground state.", "r²SCAN can give a metal moments that are too large, or that the real one lacks, and can choose the wrong order."], "caution": "The crystal's structure or ground state is in some doubt; see the notes after the results.", "values": {"mean_charges_e": {"Mn": 1.05, "Pt": -0.67, "Cu": 0.3}, "mean_basin_volumes_Å3": {"Mn": 9.8, "Pt": 18.0, "Cu": 10.7}}, "structure": {"cell": {"a": 3.932, "c": 3.646}, "sites": [["Mn", "1a", 0, 0, 0], ["Pt", "2e", 0, 0.5, 0.5], ["Cu", "1c", 0.5, 0.5, 0]], "relaxed_in": "r²SCAN", "starting_structure": "a calculated one from the Open Quantum Materials Database"}, "ground_state": {"method": "r²SCAN", "program": "our DFT code", "energy_above_hull_meV_per_atom": 0, "magnetic_order": "antiferromagnetic"}, "notes_on_the_results": {"notes": ["The remaining notes are on the crystal's structure and ground state.", "Learned potentials relaxed some other structures of this formula and put them higher, and DFT didn't calculate them, so one may still be lower."]}, "run_times": {"this_property": ["Our DFT code, r²SCAN single point with Bader charges (8 atoms, 770 k-points, spin-polarised): 23 s on 16 vCPUs (AMD EPYC)."]}}